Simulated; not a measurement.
{"formula": "Ca3Pt2Ga4", "space_group": "C2/m", "property": "optical response and colour of a metal", "method": {"name": "r²SCAN", "program": "dft", "known_error": "In our tests on 21 metals, its reflectance near 633 nm missed the measured one by 4 percentage points in the median, but by 19 to 28 in copper, TiN and AuAl₂, and in an earlier test by 38 in VN."}, "notes": ["The spectrum is that of independent particles, without local fields or spin–orbit coupling. The free electrons' damping isn't calculated, but taken as 0.1 eV. The transitions between bands are smeared by 0.1 eV, and their lifetimes, which would smooth peaks and dips, are left out.", "A reflectance is a flat surface's at normal incidence, and the colour is that of its mirror reflection in daylight. They and ε are means over polarisations. The film is free-standing and has that mean ε, and the sunlight is AM1.5G. The sphere is far smaller than the wavelength, and a value for a range is a mean over photon energy.", "The lowest plasmon is taken as the first energy at which ε₁ rises through zero with an ε₂ under 2, or under 5 if that zero is sharp. The strongest peak of energy loss can lie far higher. Over 8 eV ε₁ often grazes zero, so the plasmon can be many eV wide, and another zero could have counted. Its energy hasn't been tested against measurement."], "values": {"unscreened_plasma_energy_of_free_electrons_eV": 4.08, "least_unscreened_plasma_energy_over_polarisations_eV": 3.05, "polarisation_of_plasmon_and_onset": "in the direction in which the crystal conducts best", "lowest_plasmon_eV": 12.63, "interband_onset_eV": null, "reflectance_percent": {"450 nm": 54, "550 nm": 54, "633 nm": 54, "650 nm": 55}, "permittivity_at_633_nm": {"ε1": -4.8, "ε2": 14}, "interband_ε2": {"0.5 eV": 51, "0.75 eV": 33, "1 eV": 26, "1.25 eV": 25, "1.5 eV": 21, "2 eV": 14, "3 eV": 8.4, "5 eV": 5.6}, "plasmonic_quality_−ε1/ε2_at_633_nm": 0.34, "colour_CIELAB": {"L*": 78, "a*": -1, "b*": 0, "C*": 1}, "sunlight_absorbed_by_an_opaque_piece_percent": 41, "daylight_through_a_10_nm_film_percent": 30, "width_of_hyperbolic_range_eV": 0.0, "absorption_of_a_small_sphere_in_water_um2_per_um3": {"400 to 700 nm": 21, "700 to 1350 nm": 6.7}, "mean_interband_ε2_from_800_to_2500_nm": 29}, "structure": {"cell": {"a": 10.83, "b": 4.263, "c": 8.869, "beta": 109.95}, "sites": [["Ca", "2a", 0, 0, 0], ["Ca", "4i", 0.378, 0, 0.3106], ["Pt", "4i", 0.3381, 0, 0.6939], ["Ga", "4i", 0.1266, 0, 0.4297], ["Ga", "4i", 0.2736, 0, 0.9376]], "relaxed_in": "r²SCAN", "starting_structure": "a calculated one from the Alexandria database"}, "ground_state": {"method": "r²SCAN", "program": "dft", "energy_above_hull_meV_per_atom": 38, "magnetic_order": "none"}, "notes_on_the_results": {"notes": ["The free electrons' plasma energy is 4.08 eV (5.2 along b, 3.7 nearly perpendicular to the ab plane and 3.0 at 3° from a). The plasmon is given for light polarised in the direction in which the crystal conducts best. With the transitions between bands, the lowest plasmon lies at 12.63 eV, where that polarisation's ε₁ rises through zero and ε₂, with the free electrons' part, is 0.78.", "For light polarised in the direction in which the crystal conducts best, the ε₂ of the transitions between bands is already over 1 at 0.3 eV, the lowest energy that is looked at, so no onset is given. A clear window, in which it stays under 1 just above the plasmon, is looked for only where the plasmon lies under 5 eV.", "At 633 nm, by axis, ε is −8.9 + 14i at 20° from c, −8.3 + 19i along b and 2.8 + 9.3i at 40° from a. Depending on the polarisation, the reflectance runs from 36 to 63%, a contrast of 27 points.", "The absorption of a small sphere of it in water has no strong, clear peak between 0.5 and 5 eV, but rises to 76 μm² per μm³ by 5 eV. The sphere's plasmon needs ε₁ near −3.5 and a small ε₂.", "From 2.85 eV to 6.97 eV, ε₁ is negative for one polarisation and positive for another, and that is the widest of several such stretches. But to count as hyperbolic it has to be larger in size than ε₂ in both, and no such range is 0.05 eV wide. Within that stretch it comes nearest at 4.76 eV, where ε is −1.4 + 5.5i along b and 1.3 + 5.4i nearly perpendicular to the bc plane."]}, "run_times": {"this_property": ["r²SCAN single point with independent-particle optics (9 atoms, 384 k-points, 141 bands, k·p interpolation between the k-points): 60 s on 16 vCPUs (AMD EPYC)."]}}